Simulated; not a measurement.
{"material": "amorphous Tb₀.₈Mg₀.₂O₁.₄ on GaN", "family": "amorphous insulators on GaN and silicon carbide", "design": {"channel": "GaN", "host": "Tb", "guest": "Mg", "share": 0.2, "nitrogen": 0}, "what": "one cell of amorphous Tb₀.₈Mg₀.₂O₁.₄", "formula": "Mg8Tb32O56", "method": "Quenched from the melt with the learned potential PET-MAD, which also gave the vibrations, and relaxed with its cell in r²SCAN (our DFT code). The gap with vibrations is from one snapshot, so its difference from the gap at rest is noisy. A gap is at Γ. It passes over one filled level for every 20 anions, and up to as many empty ones that are spread over fewer than ten atoms. The optical permittivity is from r²SCAN in VASP.", "check_against_measurements": {"summary": "Barriers for holes were compared with 18 photoemission values from three groups, mostly of simple oxides on GaN. A change of insulator within one group's values was 0.63 eV off, against 1.03 eV for predicting no change, but among the metal oxides alone it was hardly better than predicting no change. Barriers for electrons failed the same check (1.6 eV off, no better than no change), and oxynitrides, the interface's own dipole and the other properties are unchecked.", "properties": {"barrier for holes": {"bar": "missed, with an error in a change of 0.63 eV, where 0.5 was allowed and predicting no change gives 1.03", "least_change_taken_as_resolved": "0.65 eV"}}, "failed": {"barrier for electrons": "an error in a change of 1.63 eV, against a bar of 0.50 and 1.60 for predicting no change"}}, "known_limit": "Against 12 measured cases on GaN and SiC, ten of this method's conduction edges were within about 0.8 eV, as often high as low. MgO's was about 3 eV too low, and that of an oxide of Al and Ti 1.5 eV too high. So a change in the barrier for electrons between insulators was no better than predicting none. Where our DFT code holds a lanthanide's 4f shell in the core, it uses pslibrary's PAW files with an added f projector. That projector was set by agreement with VASP, so a repeat in VASP isn't wholly independent.", "caveats": ["The learned potential treated Tb as Y. DFT has Tb with its 4f shell in the core, so the edges leave out any 4f levels.", "By our own rule, a cell is partly crystallised if its cations' strongest Bragg peak is over half a perfect crystal's. Glassy ones have 0.15 to 0.4 of it, and some lie between.", "The hybrid's gaps of these glasses can miss those of real films by about 2 eV either way. Silica's is 9.9 eV against a measured 8.9 (Afanas'ev and Stesmans, 2000), and MgO's barriers on GaN are 2.3 eV for holes and 0.1 for electrons, against a measured 1.2 and 2.8 (Supardan and colleagues, 2019)."], "quench_ps": 14.4, "partly_crystallised": false, "density_g_cm3": 7.099, "optical_permittivity_zz": 3.704, "gap_ev": {"r2scan": 3.813, "hse06": 4.774, "dielectric_dependent_pbe0": 5.681, "dielectric_dependent_pbe0_with_vibrations": 5.42}, "cations": {"Mg": {"anions_around": 4.375, "median_bond_angstrom": 1.99}, "Tb": {"anions_around": 5.906, "median_bond_angstrom": 2.29}}, "largest_force_left_ev_angstrom": 0.02, "structure_from_learned_potential": {"lattice_angstrom": [[11.272, 0.0, 0.0], [0.0, 11.272, 0.0], [0.0, 0.0, 11.272]], "sites_fractional": [["Tb", 0.5269, 0.3701, 0.0033], ["O", 0.5617, 0.7261, 0.0191], ["Tb", 0.4606, 0.7041, 0.4935], ["O", 0.4328, 0.5715, 0.3548], ["O", 0.9048, 0.2378, 0.3757], ["O", 0.8607, 0.8148, 0.7218], ["Tb", 0.9965, 0.8689, 0.5791], ["Mg", 0.1751, 0.703, 0.477], ["Tb", 0.098, 0.158, 0.6216], ["Tb", 0.2033, 0.8039, 0.2275], ["Tb", 0.7974, 0.3832, 0.1608], ["Tb", 0.3107, 0.11, 0.0906], ["Tb", 0.3332, 0.2763, 0.8034], ["O", 0.3067, 0.8025, 0.4126], ["O", 0.2145, 0.6928, 0.8812], ["O", 0.7894, 0.3537, 0.7406], ["Tb", 0.7822, 0.6194, 0.3578], ["O", 0.2073, 0.1466, 0.4634], ["Mg", 0.8205, 0.1289, 0.2665], ["O", 0.0416, 0.9206, 0.8383], ["O", 0.9116, 0.5085, 0.2672], ["O", 0.6933, 0.4623, 0.0278], ["O", 0.8499, 0.5274, 0.5153], ["O", 0.815, 0.9496, 0.9832], ["Tb", 0.7402, 0.6766, 0.6335], ["O", 0.2579, 0.0048, 0.2635], ["Tb", 0.1018, 0.1548, 0.2906], ["Tb", 0.9748, 0.6252, 0.123], ["O", 0.3293, 0.3715, 0.6263], ["Tb", 0.5583, 0.4229, 0.4136], ["O", 0.1215, 0.1644, 0.0896], ["O", 0.1634, 0.5345, 0.4479], ["O", 0.407, 0.3211, 0.3516], ["O", 0.5802, 0.7828, 0.3392], ["O", 0.6107, 0.2124, 0.9195], ["Tb", 0.5254, 0.6408, 0.1851], ["O", 0.9397, 0.1454, 0.9043], ["O", 0.5804, 0.5556, 0.5601], ["O", 0.4949, 0.4055, 0.815], ["Tb", 0.1702, 0.4965, 0.6583], ["Tb", 0.0197, 0.7215, 0.8227], ["O", 0.661, 0.4944, 0.2711], ["Tb", 0.7774, 0.1527, 0.5172], ["O", 0.1757, 0.1625, 0.7979], ["Mg", 0.2708, 0.7533, 0.7269], ["O", 0.7513, 0.0177, 0.38], ["O", 0.4467, 0.1539, 0.6976], ["Mg", 0.903, 0.4316, 0.6464], ["O", 0.037, 0.8226, 0.1347], ["O", 0.196, 0.4185, 0.8564], ["Tb", 0.4254, 0.86, 0.9721], ["O", 0.8931, 0.6681, 0.9572], ["O", 0.045, 0.349, 0.5937], ["O", 0.4891, 0.0119, 0.1118], ["O", 0.2499, 0.9691, 0.9846], ["O", 0.3821, 0.7872, 0.1617], ["O", 0.7019, 0.629, 0.8064], ["Tb", 0.8191, 0.4914, 0.8822], ["O", 0.8278, 0.7877, 0.4634], ["O", 0.9798, 0.5376, 0.7567], ["O", 0.4393, 0.0117, 0.4698], ["O", 0.115, 0.7169, 0.6407], ["Tb", 0.0074, 0.4159, 0.4066], ["O", 0.9552, 0.0419, 0.2159], ["Tb", 0.0624, 0.2808, 0.9454], ["Tb", 0.0204, 0.9944, 0.025], ["Tb", 0.8563, 0.0118, 0.7924], ["O", 0.5994, 0.8169, 0.5926], ["Mg", 0.2071, 0.9836, 0.8061], ["Tb", 0.2824, 0.463, 0.2915], ["O", 0.9465, 0.4215, 0.0282], ["Mg", 0.6791, 0.8784, 0.4509], ["O", 0.1677, 0.9649, 0.6184], ["Tb", 0.6226, 0.2616, 0.735], ["Mg", 0.2597, 0.9706, 0.4672], ["Tb", 0.4528, 0.9277, 0.2872], ["O", 0.4084, 0.5018, 0.1055], ["Tb", 0.9088, 0.8703, 0.2879], ["O", 0.7204, 0.2057, 0.1577], ["O", 0.9313, 0.0587, 0.6051], ["O", 0.5913, 0.9298, 0.8798], ["O", 0.3433, 0.6272, 0.6387], ["O", 0.6987, 0.0801, 0.6837], ["O", 0.3623, 0.8883, 0.7773], ["Tb", 0.2576, 0.5469, 0.9912], ["O", 0.0693, 0.8248, 0.3942], ["O", 0.1334, 0.3398, 0.2827], ["O", 0.1723, 0.6016, 0.1597], ["Tb", 0.5232, 0.9708, 0.6979], ["Tb", 0.659, 0.0698, 0.025], ["Mg", 0.4548, 0.5001, 0.6761], ["O", 0.3594, 0.2672, 0.9974], ["Tb", 0.3981, 0.204, 0.5067], ["O", 0.8219, 0.7251, 0.2039], ["O", 0.61, 0.2655, 0.5229], ["Tb", 0.7223, 0.7739, 0.9348]]}, "structure_after_r2scan": {"lattice_angstrom": [[11.227, 0.192, -0.169], [0.192, 11.257, -0.125], [-0.169, -0.125, 11.439]], "sites_fractional": [["Tb", 0.5257, 0.3717, 0.0032], ["O", 0.5649, 0.7255, 0.0261], ["Tb", 0.4682, 0.7056, 0.4958], ["O", 0.435, 0.5712, 0.3555], ["O", 0.9021, 0.2371, 0.3848], ["O", 0.867, 0.8171, 0.7185], ["Tb", 0.9973, 0.8664, 0.5772], ["Mg", 0.1882, 0.7005, 0.4858], ["Tb", 0.0958, 0.1575, 0.6191], ["Tb", 0.2059, 0.7995, 0.2348], ["Tb", 0.8019, 0.3846, 0.1525], ["Tb", 0.312, 0.1193, 0.0922], ["Tb", 0.3302, 0.2781, 0.8008], ["O", 0.3089, 0.8037, 0.4154], ["O", 0.2228, 0.6842, 0.8806], ["O", 0.7914, 0.3463, 0.7351], ["Tb", 0.7783, 0.6261, 0.3505], ["O", 0.2088, 0.1419, 0.4667], ["Mg", 0.8144, 0.1335, 0.2724], ["O", 0.0462, 0.9197, 0.8415], ["O", 0.9118, 0.5116, 0.2631], ["O", 0.6954, 0.4571, 0.016], ["O", 0.8377, 0.5185, 0.5026], ["O", 0.8194, 0.9507, 0.9817], ["Tb", 0.7531, 0.6716, 0.6379], ["O", 0.2603, 0.0063, 0.2578], ["Tb", 0.1037, 0.1488, 0.2922], ["Tb", 0.9777, 0.6237, 0.1236], ["O", 0.327, 0.3727, 0.627], ["Tb", 0.5668, 0.423, 0.4116], ["O", 0.1186, 0.1623, 0.0946], ["O", 0.1618, 0.5347, 0.4439], ["O", 0.4123, 0.3211, 0.3524], ["O", 0.5861, 0.7779, 0.3433], ["O", 0.5905, 0.2039, 0.9168], ["Tb", 0.5238, 0.6407, 0.1866], ["O", 0.9408, 0.1464, 0.9099], ["O", 0.5791, 0.5501, 0.565], ["O", 0.4885, 0.4109, 0.8179], ["Tb", 0.1642, 0.498, 0.6552], ["Tb", 0.0207, 0.7227, 0.8228], ["O", 0.6617, 0.4926, 0.2635], ["Tb", 0.7751, 0.1527, 0.5222], ["O", 0.1743, 0.1635, 0.7956], ["Mg", 0.2739, 0.7487, 0.7317], ["O", 0.7477, 0.0196, 0.3811], ["O", 0.4447, 0.153, 0.6955], ["Mg", 0.8934, 0.4262, 0.6358], ["O", 0.0376, 0.8225, 0.1378], ["O", 0.1812, 0.4213, 0.8413], ["Tb", 0.4251, 0.8598, 0.9741], ["O", 0.9008, 0.6641, 0.955], ["O", 0.0442, 0.3526, 0.591], ["O", 0.4914, 0.0139, 0.114], ["O", 0.2554, 0.981, 0.9805], ["O", 0.3834, 0.7908, 0.1644], ["O", 0.7017, 0.6357, 0.8086], ["Tb", 0.8221, 0.4916, 0.8758], ["O", 0.8331, 0.7887, 0.4612], ["O", 0.9502, 0.5545, 0.7346], ["O", 0.4441, 0.0094, 0.4717], ["O", 0.1157, 0.7144, 0.6439], ["Tb", 0.0058, 0.415, 0.4043], ["O", 0.95, 0.0447, 0.2172], ["Tb", 0.0699, 0.2767, 0.9456], ["Tb", 0.0213, 0.9949, 0.0294], ["Tb", 0.859, 0.0106, 0.7946], ["O", 0.6077, 0.8166, 0.5949], ["Mg", 0.2068, 0.9849, 0.806], ["Tb", 0.2804, 0.4633, 0.2932], ["O", 0.9524, 0.4238, 0.0245], ["Mg", 0.6811, 0.8804, 0.4562], ["O", 0.1692, 0.9631, 0.6198], ["Tb", 0.6193, 0.2613, 0.7365], ["Mg", 0.2671, 0.9688, 0.4783], ["Tb", 0.4555, 0.9309, 0.287], ["O", 0.4114, 0.5033, 0.1049], ["Tb", 0.9091, 0.8722, 0.2874], ["O", 0.7175, 0.211, 0.1563], ["O", 0.9308, 0.0587, 0.61], ["O", 0.5906, 0.9267, 0.8867], ["O", 0.3399, 0.631, 0.6259], ["O", 0.6971, 0.0789, 0.6865], ["O", 0.3639, 0.8844, 0.7791], ["Tb", 0.2552, 0.5332, 0.99], ["O", 0.0714, 0.8219, 0.3947], ["O", 0.135, 0.3345, 0.2851], ["O", 0.1763, 0.5981, 0.1589], ["Tb", 0.525, 0.9677, 0.7044], ["Tb", 0.6575, 0.0685, 0.0263], ["Mg", 0.4517, 0.5008, 0.6727], ["O", 0.3339, 0.2883, 0.9985], ["Tb", 0.3996, 0.207, 0.5068], ["O", 0.8188, 0.7296, 0.1953], ["O", 0.6049, 0.2658, 0.5299], ["Tb", 0.7245, 0.7719, 0.9476]]}, "run_times": ["r²SCAN and HSE06 on the channel's crystal in our DFT code (4 atoms): 11 s on 16 vCPUs (Intel Xeon).", "melt, quench and vibrations of the glass with PET-MAD, 6 runs (96 atoms): 1,300 to 1,656 s each on 4 vCPUs (AMD EPYC).", "r²SCAN relaxation of the glass in our DFT code, 6 runs (96 atoms): 92 to 637 s each on 16 vCPUs (AMD EPYC, Intel Xeon).", "levels of the glass in our DFT code, once with HSE06 and twice with dielectric-dependent PBE0, 6 runs (96 atoms): 209 to 349 s each on 16 vCPUs (AMD EPYC, Intel Xeon).", "melt and quench of the insulator on the channel with PET-MAD, 10 runs (285 atoms): 995 to 2,160 s each on 16 vCPUs (AMD EPYC, Intel Xeon).", "r²SCAN relaxation of the stack in our DFT code, 10 runs (375 atoms): 331 to 1,245 s each on 16 vCPUs (AMD EPYC, Intel Xeon)."]}